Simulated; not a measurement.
{"formula": "Ta3N5", "space_group": "Cmcm", "property": "the optical frequencies, with the atoms that move in each", "method": {"name": "lattice dynamics at Γ, starting from the crystal as relaxed in vdW-DF2", "program": "VASP 6.6.1", "run_in": "vdW-DF2", "as_run": ["VASP calculated the vibrations at Γ from displacements in vdW-DF2, for the relaxed crystal."], "in_general": "The harmonic frequencies at the zone centre of the primitive cell are calculated in the ground state's own method and magnetic order, for a metal or an insulator. They leave out the longitudinal shift, anharmonicity and the rest of the zone, so they can't show that a crystal is stable. Against 15 or more crystals' measurements, r²SCAN's and HSE06's highest frequency was typically 2 or 3% off, more if soft. Our DFT code gives the force constants, or VASP the forces on displaced atoms, from which our own scripts take them. The scripts impose the crystal's symmetry and the acoustic sum rule, and find the modes."}, "notes": ["VASP calculated the vibrations at Γ from displacements in vdW-DF2, for the relaxed crystal."], "structure": {"cell": {"a": 3.934, "b": 10.502, "c": 10.559}, "sites": [["Ta", "4c", 0, 0.1945, 0.25], ["Ta", "8f", 0, 0.1324, 0.5613], ["N", "4c", 0, 0.7619, 0.25], ["N", "8f", 0, 0.0471, 0.1179], ["N", "8f", 0, 0.3081, 0.0751]], "relaxed_in": "vdW-DF2", "starting_structure": "a measured one from the Crystallography Open Database"}, "values": {"lowest_optical_vibration_at_Γ_in_cm⁻¹": 78, "highest_vibration_at_Γ_without_the_longitudinal_shift_in_cm⁻¹": 839}, "notes_on_the_results": {"notes": ["Optical vibrations at Γ in cm⁻¹, each with the element that has the largest share of its kinetic energy: 78 (92% Ta), 80 (94% Ta), 81 (96% Ta), 87 (99% Ta), 89 (97% Ta), 107 (100% Ta), 111 (99% Ta), 115 (98% Ta), 125 (99% Ta), 139 (93% Ta), 152 (90% Ta), 169 (97% Ta), 179 (86% Ta), 205 (100% N), 213 (96% Ta), 217 (76% N), 247 (95% Ta), 253 (97% N), 263 (91% N), 265 (95% N), 284 (95% N), 303 (94% N), 361 (96% N), 372 (97% N), 409 (95% N), 423 (93% N), 458 (97% N), 469 (97% N), 471 (96% N), 482 (99% N), 488 (98% N), 499 (97% N), 509 (98% N), 536 (99% N), 537 (98% N), 559 (99% N), 562 (99% N), 635 (97% N), 645 (100% N), 647 (99% N), 691 (100% N), 730 (99% N), 797 (99% N), 813 (99% N), 839 (100% N). In a polar crystal these are the transverse frequencies.", "Each element's frequency in cm⁻¹, if one of its atoms moved in every primitive cell, all in step, with the other atoms held, as a root mean square over sites and directions: Ta 157 and N 517. That leaves out the forces between an atom and its own copies, the nearest 3.9 Å away, so an atom that moved alone could be far faster. The root mean square of all the frequencies at Γ, with the three acoustic ones as zero, is 420 cm⁻¹."]}, "run_times": {"this_calculation": ["VASP, vdW-DF2 forces in one displaced cell for Γ phonons, 20 runs (16 atoms, 80 k-points): 2.6 to 8.3 min each on 16 vCPUs, summing to 98 min."]}}